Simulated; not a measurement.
{"material": "amorphous Ge₉Se₉₁", "family": "infrared chalcogenide glasses", "design": {"base": "Se", "second": "Ge", "second_percent": 9, "third": null, "third_percent": 0, "fourth": null, "fourth_percent": 0}, "nominal_atomic_percent": {"Ge": 9.0, "Se": 91.0}, "method": "One cell of this glass, which learned potentials quenched from the melt and DFT then relaxed. One cell's values scatter about the glass's. The melts were cooled under a load, which was chosen to bring six trial glasses near their measured densities. So fast a quench leaves more disorder than a real glass has, and the composition may really crystallise or unmix. VASP then calculated the cells in r²SCAN+rVV10 at one k-point, without spin. A cell counts as relaxed if no force is over 0.15 eV/Å. A learned potential proposes how the ions follow a strain or a field, and directions in which it slides are pinned. That can leave one cell's modulus a fifth too high. The moduli are Voigt's averages, an upper bound. Neighbours are counted within 0.4 Å of the sum of their covalent radii but not across four-membered rings, and their means are over the atoms. The mean bond length averages each kind of bond's median. The formation energy is from the elements' crystals and molecules, whose runs had their own cutoff and k-meshes, with no correction. The electrons' responses are plain r²SCAN's. The spectrum is of independent electrons on a finer mesh, with the empty bands raised by HSE06's shift. Tauc's line is fitted where α is 100,000 to 400,000 per cm. The index is at 1550 nm, from that spectrum alone. The index leaves out the defects' absorption, below the Tauc gap or under 0.25 eV in r²SCAN. A nearly gapless cell's index can be a fifth from the others'.", "check_against_measurements": {"summary": "Against measurements on chalcogenide films and glasses, this method's mean error, and its root-mean-square error in a change, were: density 3% low and 4% (32 cases, and 1 with no value); Young's modulus 14% low and 20% (32 cases); index 7% high and 11% (18 cases); dielectric constant κ 4% high and 24% (8 cases, and 2 with no value); Tauc gap 22% low and 29% (27 cases). Over amorphous materials of all sorts, they were 1% high and 2% for 50 bond lengths, and 1% high and 13% for 53 coordination numbers. Between like materials the Tauc gap did no better than predicting no change. There were too few cases to judge dielectric constant κ. No formation energy or thermal conductivity was compared.", "properties": {"density": {"bar": "met", "least_change_taken_as_resolved": "10%"}, "Young's modulus": {"bar": "missed, with an error in a change of 20%, against a bar of 13% and 44% for predicting no change", "least_change_taken_as_resolved": "22%"}, "refractive index": {"bar": "missed, with an error in a change of 11%, against a bar of 3.5% and 22% for predicting no change", "least_change_taken_as_resolved": "13%"}, "mean bond length": {"bar": "missed, with an error in a change of 2.7% among films, against a bar of 2% and 22% for predicting no change", "least_change_taken_as_resolved": "4%"}, "mean coordination number": {"bar": "missed, with an error in a change of 13% (15% among films), against a bar of 10% and 69% for predicting no change", "least_change_taken_as_resolved": "17%"}}, "failed": {"Tauc gap, between like materials": "an error in a change of 29%, against a bar of 9% and 24% for predicting no change"}}, "atoms_in_the_cell": {"Ge": 9, "Se": 91}, "density_g_per_cm3": 4.223, "youngs_modulus_gpa": 13.076, "mean_coordination": 2.18, "mean_bond_length_angstrom": 2.365, "formation_energy_ev_per_atom": 0.013, "bulk_modulus_gpa": 10.853, "shear_modulus_gpa": 5.033, "failures": [], "structure_from_the_learned_potential": {"cubic_cell_side_angstrom": 14.592, "positions_angstrom": {"Ge": [[2.933, 3.052, 10.148], [8.6, 14.033, 2.444], [0.168, 4.772, 9.699], [14.498, 13.974, 5.481], [12.378, 0.075, 8.377], [5.469, 8.732, 3.687], [4.315, 1.403, 13.018], [7.108, 11.925, 4.148], [12.819, 11.424, 3.541]], "Se": [[9.45, 9.816, 10.161], [6.781, 2.616, 6.363], [5.623, 0.988, 7.59], [0.788, 9.624, 9.743], [11.957, 2.656, 1.023], [11.303, 9.788, 4.325], [7.128, 4.172, 8.134], [6.608, 12.82, 2.001], [10.526, 13.127, 8.612], [6.434, 0.796, 13.942], [7.478, 6.687, 10.842], [3.626, 14.118, 10.033], [2.794, 9.733, 6.838], [2.02, 7.098, 12.713], [4.942, 3.713, 3.968], [4.812, 8.432, 7.271], [1.585, 12.581, 4.566], [0.301, 10.619, 4.37], [9.977, 13.468, 10.826], [12.532, 5.309, 10.282], [10.014, 2.381, 13.102], [4.263, 1.456, 3.867], [8.878, 3.564, 11.521], [13.763, 5.747, 2.541], [14.038, 2.173, 1.949], [11.786, 1.508, 6.567], [12.666, 6.863, 6.393], [4.016, 9.667, 12.354], [1.85, 6.497, 9.345], [0.434, 10.406, 11.868], [3.492, 4.832, 2.5], [7.987, 1.729, 2.543], [0.529, 5.42, 0.72], [0.376, 7.131, 5.719], [11.829, 7.848, 13.105], [3.978, 10.609, 3.468], [7.625, 9.584, 4.249], [6.171, 10.48, 12.133], [10.907, 10.612, 6.489], [13.36, 13.421, 12.995], [2.1, 14.136, 0.76], [13.468, 6.908, 11.882], [12.194, 3.372, 13.342], [6.804, 13.858, 12.17], [12.849, 10.224, 7.734], [0.702, 1.585, 5.096], [14.497, 14.469, 1.779], [8.141, 5.818, 4.451], [10.085, 8.11, 1.334], [6.748, 13.532, 7.452], [6.263, 11.576, 10.046], [10.468, 11.525, 0.72], [2.966, 14.131, 12.31], [14.298, 13.39, 7.782], [8.098, 0.316, 10.548], [5.479, 7.528, 1.632], [9.145, 13.095, 4.558], [2.491, 11.034, 8.67], [9.45, 7.506, 9.808], [1.656, 11.776, 0.627], [9.106, 6.681, 6.389], [14.366, 0.221, 11.409], [2.837, 2.568, 14.451], [9.847, 2.596, 3.782], [4.323, 7.295, 12.577], [6.628, 9.356, 0.622], [1.393, 7.625, 0.308], [3.212, 4.766, 8.483], [12.873, 11.447, 11.849], [4.998, 2.838, 11.252], [2.168, 1.062, 9.042], [0.48, 5.199, 4.483], [12.685, 1.426, 10.305], [2.952, 1.208, 5.793], [5.46, 12.417, 5.796], [11.2, 6.339, 0.34], [12.732, 11.168, 1.17], [1.122, 3.654, 11.548], [8.446, 8.467, 14.16], [10.228, 13.869, 0.717], [12.437, 3.662, 7.254], [0.193, 3.624, 7.608], [12.445, 13.67, 4.287], [7.712, 10.311, 8.657], [4.27, 4.411, 0.336], [12.598, 7.975, 8.411], [9.338, 4.759, 7.766], [3.663, 10.75, 1.025], [8.181, 5.542, 12.726], [4.652, 7.172, 5.337], [9.829, 4.817, 3.117]]}}, "structure_relaxed_by_dft": {"cubic_cell_side_angstrom": 14.554, "positions_angstrom": {"Ge": [[2.964, 3.143, 10.169], [8.294, 13.988, 2.27], [0.192, 4.819, 9.709], [14.366, 13.895, 5.602], [12.4, 0.169, 8.454], [5.365, 8.653, 3.622], [4.398, 1.303, 12.9], [6.915, 11.92, 4.136], [12.696, 11.419, 3.57]], "Se": [[9.428, 9.79, 10.227], [6.468, 2.87, 6.38], [5.604, 1.087, 7.649], [0.746, 9.776, 9.665], [12.207, 2.487, 1.183], [11.255, 9.643, 4.216], [7.027, 4.389, 8.09], [6.241, 12.801, 2.023], [10.684, 13.052, 8.698], [6.471, 0.624, 13.854], [7.382, 6.653, 10.851], [3.61, 14.167, 9.85], [2.817, 9.722, 6.768], [2.056, 7.124, 12.778], [4.695, 3.813, 3.862], [4.782, 8.337, 7.196], [1.509, 12.562, 4.602], [0.215, 10.603, 4.401], [10.078, 13.437, 10.885], [12.51, 5.348, 10.289], [9.631, 2.348, 13.449], [4.103, 1.528, 3.771], [8.621, 3.426, 11.718], [13.637, 5.932, 2.592], [14.551, 2.288, 1.23], [11.771, 1.558, 6.628], [13.007, 6.806, 6.332], [4.064, 9.377, 12.01], [1.817, 6.592, 9.36], [0.583, 10.425, 11.889], [3.409, 4.91, 2.233], [7.783, 1.756, 2.449], [0.218, 5.558, 0.644], [0.803, 6.96, 5.702], [11.763, 7.787, 13.155], [3.772, 10.43, 3.38], [7.455, 9.582, 4.235], [6.116, 10.465, 11.93], [10.681, 10.37, 6.38], [13.382, 13.523, 13.071], [2.325, 13.783, 0.683], [13.441, 6.897, 11.943], [11.88, 3.263, 13.521], [6.777, 13.72, 11.978], [12.619, 10.201, 7.677], [0.464, 1.576, 5.12], [0.851, 0.287, 2.178], [8.679, 5.761, 4.416], [9.967, 8.201, 1.265], [6.878, 13.685, 7.396], [6.202, 11.504, 9.834], [10.377, 11.454, 0.659], [3.024, 14.034, 12.141], [14.335, 13.417, 7.925], [8.185, 0.274, 10.498], [5.432, 7.571, 1.487], [8.986, 13.08, 4.362], [2.502, 11.079, 8.567], [9.383, 7.476, 9.857], [1.474, 11.535, 0.611], [9.555, 6.45, 6.458], [14.341, 0.373, 11.481], [3.003, 2.471, 14.4], [9.536, 2.235, 3.988], [4.38, 7.043, 12.608], [6.551, 9.454, 0.533], [1.451, 7.639, 0.442], [3.238, 4.889, 8.534], [13.006, 11.473, 11.992], [5.068, 2.791, 11.175], [2.105, 1.2, 9.02], [0.541, 5.128, 4.329], [12.632, 1.543, 10.362], [2.779, 1.27, 5.679], [5.49, 12.373, 6.014], [10.985, 6.306, 0.399], [12.664, 11.376, 1.177], [1.182, 3.725, 11.596], [8.401, 8.628, 14.02], [9.855, 13.751, 0.482], [12.527, 3.793, 7.097], [0.266, 3.649, 7.616], [12.272, 13.562, 4.521], [7.914, 10.407, 8.548], [4.425, 4.367, 0.182], [12.624, 7.925, 8.333], [9.341, 4.585, 7.917], [3.374, 10.312, 0.949], [8.05, 5.552, 12.771], [4.547, 7.073, 5.267], [10.283, 4.348, 3.359]]}}, "run_times": ["melt and quench on a learned NEP in LAMMPS, and an anneal on PET-MAD-S 1.6, 6 runs (100 atoms): 666 to 1,115 s each on 4 vCPUs (AMD EPYC, Intel Xeon).", "r²SCAN+rVV10 relaxation in VASP, 6 runs (100 atoms): 445 to 2,414 s each on 16 vCPUs (AMD EPYC, Intel Xeon).", "r²SCAN response to a field in VASP, 4 runs (100 atoms): 1,702 to 2,681 s each on 16 vCPUs (AMD EPYC).", "r²SCAN+rVV10 force constants in VASP, 4 runs (100 atoms): 640 to 762 s each on 16 vCPUs (AMD EPYC).", "r²SCAN+rVV10 elastic constants in VASP, 6 runs (100 atoms): 653 to 1,167 s each on 16 vCPUs (AMD EPYC, Intel Xeon).", "HSE06 levels in VASP, 4 runs (100 atoms): 159 to 277 s each on 16 vCPUs (AMD EPYC).", "r²SCAN optical spectrum in VASP, 4 runs (100 atoms): 412 to 690 s each on 16 vCPUs (AMD EPYC, Intel Xeon)."]}